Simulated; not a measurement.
{"formula": "Ca6Sb2AsP", "space_group": "P2_1/c", "property": "point defect", "of": {"defect": "As vacancy"}, "method": {"name": "DD-RSH-CAM supercell at one k-point, with the atoms held where r²SCAN+rVV10 left them after a search in PBEsol, and corrected for its size", "program": "VASP 6.6.1, with our DFT code for the band gap and the permittivities, and pydefect 0.10.1 for the correction", "known_error": "Seven anion vacancies' levels were 0.2 eV from measured ones on average."}, "notes": ["Charges from +3 to −1 were calculated, in a supercell of 60 atoms whose images lie 10.8 Å apart. There, at one mean-value k-point, away from Γ, VASP relaxed eleven defect structures with PBEsol, and then, with r²SCAN+rVV10, the best at each charge that the defect held. A relaxation stops, often at its first step in the second functional, once it is predicted to gain under 4 meV more in the first or 8 meV in the second, and that gain is counted. One that runs out of steps may have up to 50 meV left. The size correction (after Kumagai and Oba) uses a static permittivity of 16 to 28 by axis.", "The remaining notes are on the crystal's structure and ground state.", "The gap in r²SCAN+rVV10 is typically 20 to 30% too narrow, by our tests."], "caution": "Some of these results are doubtful; see the notes after them.", "structure": {"cell": {"a": 7.446, "b": 7.862, "c": 12.933, "beta": 125.13}, "sites": [["Ca", "4e", 0.1357, 0.1926, 0.4413], ["Ca", "4e", 0.251, 0.6976, 0.4402], ["Ca", "4e", 0.3712, 0.0525, 0.2526], ["Sb", "4e", 0.2296, 0.0696, 0.7498], ["As", "2a", 0, 0, 0], ["P", "2d", 0.5, 0, 0.5]], "relaxed_in": "r²SCAN+rVV10", "starting_structure": "a calculated one from the Alexandria database"}, "values": {"stable_charges": null, "transition_levels": null}, "ground_state": {"method": "r²SCAN+rVV10", "program": "our DFT code", "energy_above_hull_meV_per_atom": 13, "magnetic_order": "none"}, "notes_on_the_results": {"notes": ["VASP then ran DD-RSH-CAM on five of the defect's structures and on the perfect cell, with the atoms held. Those are the states that were stable in r²SCAN or might become so, and the hybrid hasn't tested any other charge. The valence-band top is the perfect cell's highest level, moved by r²SCAN's step from its k-point to the true top, and the gap of 1.9 eV is DD-RSH-CAM's by our DFT code. These values leave out spin–orbit coupling, which narrows the ground state's gap by 0.07 eV. DD-RSH-CAM's share of exact exchange falls from 100% at short range to 13% at long range, which is the inverse of the crystal's electronic permittivity, and is half way between at 0.4 Å.", "Its levels in DD-RSH-CAM aren't settled, since not every run finished soundly.", "Counting from the valence-band top, the study from r²SCAN+rVV10's energies, in HSE06's gap of 1.7 eV, has (+2/+1) at 0.76 eV; (+1/0) at 1.46 eV. That puts (+2/+1) 0.93 eV and (+1/0) 0.24 eV below HSE06's conduction-band bottom.", "These further numbers aren't settled. By DD-RSH-CAM's own states, at +3, +2, +1 and −1, (+3/+2) lies 0.20 eV above the valence-band top, and (+2/+1) lies 0.89 eV above the valence-band top."]}, "run_times": {"this_property": ["Our DFT code, r²SCAN DFPT permittivity and Born charges with their ground state (20 atoms, 36 k-points, further k-points of its own for the field's response): 88 s on 16 vCPUs (AMD EPYC).", "Our DFT code, RPA@r²SCAN dielectric matrix at one q-point with its ground state (20 atoms, 2 k-points, 2,583 empty bands, 100 eV screening cutoff): 2.4 min on 16 vCPUs (AMD EPYC).", "Our DFT code, DD-RSH-CAM single point (20 atoms, 24 k-points): 9.6 min on 32 vCPUs (Intel Xeon).", "Our DFT code, r²SCAN single point (20 atoms, 18 k-points): 20 s on 4 vCPUs (AMD EPYC).", "Our DFT code, r²SCAN single point (20 atoms, 72 k-points): 15 s on 16 vCPUs (AMD EPYC).", "Our DFT code, r²SCAN single point with band energies (20 atoms, 18 k-points, bands at 53 k-points): 15 s on 16 vCPUs (AMD EPYC).", "Our DFT code, r²SCAN single point with band energies (20 atoms, 18 k-points, bands at 5 k-points): 20 s on 4 vCPUs (AMD EPYC).", "Our DFT code, HSE06 single point (20 atoms, 24 k-points): 3.8 min on 32 vCPUs (AMD EPYC).", "Our DFT code, r²SCAN single point with band energies (20 atoms, 36 k-points, bands at 4 k-points): 11 s on 16 vCPUs (AMD EPYC).", "Our DFT code, r²SCAN DFPT Γ-point phonons, permittivity and Born charges with their ground state (20 atoms, 36 k-points, further k-points of its own for the field's response): 3.1 min on 16 vCPUs (Intel Xeon).", "pydefect, finite-size charge corrections, 16 runs: 2 to 3 s each on 4 vCPUs (AMD EPYC), summing to 38 s.", "Its runs, timed or not, include those on the perfect crystal, and the semilocal search for the defect's structures."]}}